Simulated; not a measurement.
{"formula": "Mg2In2Se5", "space_group": "P-3m1", "property": "point defect", "of": {"defect": "Zn on In's site"}, "method": {"name": "HSE06 supercell at one k-point, with the atoms held where r²SCAN+rVV10 left them after a search in PBEsol, and corrected for its size", "program": "VASP 6.6.1, with our DFT code for the band gap and the permittivities, and pydefect 0.10.1 for the correction", "known_error": "Only two deep acceptors' levels were checked, which were 0.06 and 0.13 eV deeper than measured; it binds localised holes less deeply than our study in r²SCAN, by up to 2 eV in the widest gaps."}, "notes": ["Charges from +1 to −1 were calculated, in a supercell of 63 atoms whose images lie 10.6 Å apart. There, at one mean-value k-point, away from Γ, VASP relaxed ten defect structures with PBEsol, and then, with r²SCAN+rVV10, the best at each charge that the defect held. A relaxation stops, often at its first step in the second functional, once it is predicted to gain under 4 meV more in the first or 8 meV in the second, and that gain is counted. One that runs out of steps may have up to 50 meV left. The size correction (after Kumagai and Oba) uses a static permittivity of 9.0 to 13.5 by axis.", "This Zn has no valence electron left to give once the defect's charge is −1, so at +1 the further holes are on the host's atoms. Only the nearest neighbours are listed, so longer bonds may be left out."], "caution": "Some of these results are doubtful; see the notes after them.", "values": {"host_band_gap_eV": 1.45, "stable_charges": null, "transition_levels": [{"charges": "+1/-1", "above_valence_band_eV": null, "below_conduction_band_eV": null}]}, "structure": {"cell": {"a": 4.021, "c": 16.431}, "sites": [["Mg", "2d", "1/3", "2/3", 0.0957], ["In", "2d", "1/3", "2/3", 0.6714], ["Se", "1a", 0, 0, 0], ["Se", "2d", "1/3", "2/3", 0.404], ["Se", "2d", "1/3", "2/3", 0.8233]], "relaxed_in": "r²SCAN+rVV10", "starting_structure": "a calculated one, made by putting other elements into a structure from the Materials Project or the Crystallography Open Database and relaxing it with the learned potential PET-OMat"}, "ground_state": {"method": "r²SCAN+rVV10", "program": "our DFT code", "energy_above_hull_meV_per_atom": 11, "magnetic_order": "none"}, "notes_on_the_results": {"notes": ["VASP then ran HSE06 on three of the defect's structures and on the perfect cell, with the atoms held. Those are the states that were stable in r²SCAN or might become so, and the hybrid hasn't tested any other charge. The valence-band top is the perfect cell's highest level, moved by r²SCAN's step from its k-point to the true top, and the gap of 1.4 eV is HSE06's by our DFT code.", "As the Fermi level rises through the gap, the defect's charge seems to go from +1 to −1. (+1/−1) isn't settled: at a charge of 0, the study in r²SCAN, with self-interaction taken out, traps its hole, and the hybrid binds it less than that study does, and by under 0.6 eV if at all, on a structure from that study. Whatever that state's energy, the charges +1 and −1 cross 0.40 eV above the valence-band top and 1.05 eV below the conduction-band bottom, so the acceptor level is at least that deep. The charge of +1 may not be stable at all, since the state at a charge of 0 may lie lower.", "Counting from the valence-band top, the study from r²SCAN+rVV10's energies, in the same gap, has (+1/0) unsettled at 0.05 eV; (0/−1) at 0.50 eV. That study's energy at a charge of 0 isn't plain r²SCAN's, whose self-interaction tends to spread a carrier. The trapped hole's energy is taken from its orbital, as calculated in the same structure without that carrier.", "At a charge of −1, it has 4 Se at 2.36 to 2.52 Å, where In had 4 Se at 2.50 to 2.63 Å. At a charge of +1, it has 4 Se at 2.46 Å, where In had 4 Se at 2.50 to 2.63 Å, and lies 0.3 Å off the site, and 2 Se atoms have moved 0.9 Å off their sites, and two Se have formed a bond of 2.44 Å.", "With self-interaction taken out, the study in r²SCAN traps a hole 0.50 eV from the valence-band top, at a charge of 0. Methods can differ by half an eV or more on such a carrier, even on one structure.", "These further numbers aren't settled. A state at a charge of 0 isn't counted, since a carrier is bound less than in r²SCAN with its self-interaction taken out. If it is counted, then by HSE06's own states, at +1, 0 and −1, the metastable (0/−1) lies 0.16 eV above the valence-band top.", "The remaining notes are on the crystal's structure and ground state.", "At its size, the gap in r²SCAN+rVV10 is typically 20 to 40% too narrow, by our tests, and can be under half the real one."]}, "run_times": {"this_property": ["Our DFT code, r²SCAN single point, 2 runs (9 atoms): 5 s (72 k-points) and 7 s (225 k-points) on 4 vCPUs.", "Our DFT code, r²SCAN single point with band energies, 2 runs (9 atoms, 72 k-points): 6 s (bands at 4 k-points) and 10 s (bands at 59 k-points) on 4 vCPUs.", "Our DFT code, HSE06 single point (9 atoms, 98 k-points): 62 s on 16 vCPUs (Intel Xeon).", "Our DFT code, r²SCAN single point with band energies (9 atoms, 98 k-points, bands at 4 k-points): 7 s on 4 vCPUs (Intel Xeon 6975P-C).", "Our DFT code, r²SCAN DFPT Γ-point phonons, permittivity and Born charges with their ground state (9 atoms, 144 k-points, 288-point k-mesh for the density and further k-points of its own for the field's response): 3.3 min on 4 vCPUs (AMD EPYC 9R45).", "pydefect, finite-size charge corrections, 18 runs: 2 to 4 s each on 4 vCPUs, summing to 44 s.", "Its runs, timed or not, include those on the perfect crystal, and the semilocal search for the defect's structures."]}}